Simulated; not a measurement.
{"formula": "Rh2PtSn", "space_group": "P4/mmm", "property": "optical response and colour of a metal", "method": {"name": "r²SCAN", "program": "dft", "known_error": "In our tests on 21 metals, its reflectance near 633 nm missed the measured one by 4 percentage points in the median, but by 19 to 28 in copper, TiN and AuAl₂, and in an earlier test by 38 in VN."}, "notes": ["The spectrum is that of independent particles, without local fields or spin–orbit coupling. The free electrons' damping isn't calculated, but taken as 0.1 eV. The transitions between bands are smeared by 0.1 eV, and their lifetimes, which would smooth peaks and dips, are left out.", "A reflectance is a flat surface's at normal incidence, and the colour is that of its mirror reflection in daylight. They and ε are means over polarisations. The film is free-standing and has that mean ε, and the sunlight is AM1.5G. The sphere is far smaller than the wavelength, and a value for a range is a mean over photon energy.", "The lowest plasmon is taken as the first energy at which ε₁ rises through zero with an ε₂ under 2, or under 5 if that zero is sharp. The strongest peak of energy loss can lie far higher. Over 8 eV ε₁ often grazes zero, so the plasmon can be many eV wide, and another zero could have counted. Its energy hasn't been tested against measurement."], "structure": {"cell": {"a": 4.003, "c": 3.86}, "sites": [["Rh", "2e", 0, 0.5, 0.5], ["Pt", "1a", 0, 0, 0], ["Sn", "1c", 0.5, 0.5, 0]], "relaxed_in": "r²SCAN", "starting_structure": "a calculated one from the Alexandria database"}, "values": {"unscreened_plasma_energy_of_free_electrons_eV": 4.79, "least_unscreened_plasma_energy_over_polarisations_eV": 4.58, "polarisation_of_plasmon_and_onset": "along c", "lowest_plasmon_eV": 20.54, "interband_onset_eV": null, "reflectance_percent": {"450 nm": 59, "550 nm": 63, "633 nm": 62, "650 nm": 61}, "permittivity_at_633_nm": {"ε1": 1.5, "ε2": 35}, "interband_ε2": {"0.5 eV": 20, "0.75 eV": 23, "1 eV": 30, "1.25 eV": 39, "1.5 eV": 39, "2 eV": 34, "3 eV": 18, "5 eV": 6.8}, "colour_CIELAB": {"L*": 83, "a*": -1, "b*": 3, "C*": 3}, "sunlight_absorbed_by_an_opaque_piece_percent": 39, "daylight_through_a_10_nm_film_percent": 14, "width_of_hyperbolic_range_eV": 0.0, "absorption_of_a_small_sphere_in_water_um2_per_um3": {"400 to 700 nm": 11, "700 to 1350 nm": 3.4}, "mean_interband_ε2_from_800_to_2500_nm": 31}, "ground_state": {"method": "r²SCAN", "program": "dft", "energy_above_hull_meV_per_atom": 6, "magnetic_order": "none"}, "notes_on_the_results": {"notes": ["The free electrons' plasma energy is 4.79 eV (4.6 across c and 5.2 along c). The plasmon is given for light polarised along c, where the crystal conducts best. That polarisation's ε₁ first rises through zero at 0.74 eV, but with an ε₂ of 21 that is too damped to count as a plasmon. The lowest zero that is sharp, or has little loss, is the plasmon at 20.54 eV.", "Up to 8 eV, the mean ε₂ of the transitions between bands has a local peak of 42 at 1.4 eV. For light polarised along c, the ε₂ of the transitions between bands is already over 1 at 0.3 eV, the lowest energy that is looked at, so no onset is given. A clear window, in which it stays under 1 just above the plasmon, is looked for only where the plasmon lies under 5 eV.", "At 633 nm, depending on the polarisation, it reflects 61% across c and 63% along c, a contrast of 2 points.", "The absorption of a small sphere of it in water has no strong, clear peak between 0.5 and 5 eV, but rises to 71 μm² per μm³ by 5 eV. The sphere's plasmon needs ε₁ near −3.5 and a small ε₂.", "From 5.88 eV to 6.13 eV, ε₁ is negative for one polarisation and positive for another. But to count as hyperbolic it has to be larger in size than ε₂ in both, and no such range is 0.05 eV wide. Within that stretch it comes nearest at 6.04 eV, where ε is 0.13 + 7.1i across c and −0.54 + 6.0i along c."]}, "run_times": {"this_property": ["r²SCAN single point with independent-particle optics (4 atoms, 972 k-points, 69 bands, k·p interpolation between the k-points): 47 s on 4 vCPUs (AMD EPYC)."]}}